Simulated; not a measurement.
{"formula": "Mg15Hf", "space_group": "P-6m2", "property": "orbital make-up of the electronic states", "method": {"name": "r²SCAN, with Löwdin's projections of the states", "program": "our DFT code", "known_error": "In our tests on 61 crystals, our DFT code and VASP agreed within 0.05 eV on a centre and 1 point on a share nine times in ten, but another choice of orbitals often changes a share by 10 to 60% of itself, and typically moves a centre by 0.1 eV, or by 0.3 for an early metal's d and 0.7 for a metal's p."}, "notes": ["Our DFT code projects the states on free atoms' orbitals, made orthogonal by Löwdin's method, and our own script averages over energy, so counts and shares are approximate.", "A shell's centre is the mean energy of the middle 80% of its filled states, over all its element's atoms, and its marks are the means around their 10% and 90% points. Its count includes its share of the bonds, so a formally empty shell has one too.", "Energies are from the Fermi level, and states are counted down to −17 eV. A shell may have gaps between its marks, so its centre is a mean and needn't be a level. Weight in a distant band can pull a mark far out, and the centre too.", "Densities of states are of both spins, and are converged to about 5%, except beside narrow peaks and in dips. Those at the Fermi level are averaged over about 0.1 eV, so beside a steep edge they take in its tail.", "These states are calculated without spin–orbit coupling, which would split Hf 5d."], "caution": "Some of these results are doubtful; see the notes after them.", "structure": {"cell": {"a": 6.383, "c": 10.16}, "sites": [["Mg", "1a", 0, 0, 0], ["Mg", "2h", "1/3", "2/3", 0.2548], ["Mg", "3j", 0.4994, 0.5006, 0], ["Mg", "3k", 0.5033, 0.4967, 0.5], ["Mg", "6n", 0.8363, 0.1637, 0.2521], ["Hf", "1b", 0, 0, 0.5]], "relaxed_in": "r²SCAN", "starting_structure": "a calculated one from the Alexandria database"}, "values": {"filled_shells": {"Hf 5d": {"electrons_per_atom": 4.1, "centre_eV": -1.14, "lower_mark_eV": -3.1, "upper_mark_eV": -0.2}}, "states_at_the_fermi_level_per_eV_per_atom": 0.45, "mean_states_per_eV_per_atom_in_ranges_from_the_fermi_level": {"−1.5 to 0 eV": 0.46, "−0.3 to 0 eV": 0.41, "0 to 0.3 eV": 0.49, "0 to 1.5 eV": 0.47}, "shares_at_the_fermi_level_percent": {"Hf 5d": 29, "the rest": 71}, "states_at_the_fermi_level_per_eV_per_atom_of_its_element": {"Hf 5d": 2.05}}, "ground_state": {"method": "r²SCAN", "program": "our DFT code", "energy_above_hull_meV_per_atom": 44, "magnetic_order": "none"}, "notes_on_the_results": {"notes": ["Within 1.5 eV of the Fermi level the density of states, per eV and atom and averaged over about 0.1 eV, is highest (0.55) at −0.85 eV. Within 1.5 eV of the Fermi level it is lowest (0.37) at −0.10 eV.", "The rest of the states lies in shells that aren't named, such as most elements' outer s, or in no orbital, as between the atoms. At the Fermi level it is so large that the named shells are a poor description. Most metals' empty p shells aren't projected on, so their neighbours' counts and shares take in part of that weight."]}, "run_times": {"this_property": ["Our DFT code, r²SCAN single point with density of states (16 atoms, 196 k-points, 1,008-point k-mesh for the density of states): 34 s on 16 vCPUs (AMD EPYC)."]}}